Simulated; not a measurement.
{"formula": "TiGeO4", "space_group": "P2_1/c", "property": "point defect", "of": {"defect": "interstitial H"}, "method": {"name": "HSE06 supercell at one k-point, with the atoms held where r²SCAN left them after a search in PBEsol, and corrected for its size", "program": "VASP 6.6.1, with our DFT code for the band gap and the permittivities, and pydefect 0.10.1 for the correction"}, "notes": ["Charges from +1 to −1 were calculated, in a supercell of 96 atoms whose images lie 10.7 Å apart. There, at one mean-value k-point, away from Γ, VASP relaxed twelve defect structures with PBEsol, and then, with r²SCAN, the best at each charge that the defect held. A relaxation stops, often at its first step in the second functional, once it is predicted to gain under 4 meV more in the first or 8 meV in the second, and that gain is counted. One that runs out of steps may have up to 50 meV left. The size correction (after Kumagai and Oba) uses a static permittivity of 33 to 188 by axis.", "Only its likeliest places were calculated, so a lower one may have been missed. Only the nearest neighbours are listed, so longer bonds may be left out.", "In such a compound of Ti, HSE06's gap may be too wide as well as too narrow, and the levels' depths err with it.", "The remaining notes are on the crystal's structure and ground state.", "The gap in r²SCAN is typically 20 to 30% too narrow, by our tests."], "values": {"host_band_gap_eV": 3.22, "stable_charges": [1, 0], "further_charges_may_be_stable": true, "transition_levels": [{"charges": "+1/0", "above_valence_band_eV": 3.03, "below_conduction_band_eV": 0.19}]}, "structure": {"cell": {"a": 5.373, "b": 4.492, "c": 5.347, "beta": 113.47}, "sites": [["Ti", "2a", 0, 0, 0], ["Ge", "2d", 0.5, 0, 0.5], ["O", "4e", 0.1603, 0.1864, 0.3554], ["O", "4e", 0.3534, 0.7023, 0.6571]], "relaxed_in": "r²SCAN", "starting_structure": "a calculated one from the Alexandria database"}, "ground_state": {"method": "r²SCAN", "program": "our DFT code", "energy_above_hull_meV_per_atom": 46, "magnetic_order": "none"}, "notes_on_the_results": {"notes": ["VASP then ran HSE06 on two of the defect's structures and on the perfect cell, with the atoms held. Those are the states that were stable in r²SCAN or might become so, and the hybrid hasn't tested any other charge. The valence-band top is the perfect cell's highest level, moved by r²SCAN's step from its k-point to the true top, and the gap of 3.2 eV is HSE06's by our DFT code.", "As the Fermi level rises through the gap, the defect's charge goes from +1 to 0. (+1/0) lies 3.03 eV above the valence-band top and 0.19 eV below the conduction-band bottom. No negative state was found to be stable in the gap (but no starting structure put a second electron into the first one's distortion).", "Counting from the valence-band top, the study from r²SCAN's energies, in the same gap, has (+1/0) at 3.03 eV. That study's energy at a charge of 0 isn't plain r²SCAN's, whose self-interaction tends to spread a carrier. The trapped electron's energy is taken from its orbital, as calculated in the same structure without that carrier.", "At a charge of +1, it has 1 O at 0.99 Å. At a charge of 0, with one unpaired electron and 82% of the atoms' spin on one Ti, it has 1 O at 0.99 Å."], "on_the_method": {"known_error": "This sort of defect wasn't checked systematically, but donors' levels deeper than 0.1 eV were 0.3 eV from measured ones on average, and anion vacancies' 0.5 eV."}}, "run_times": {"this_property": ["Our DFT code, r²SCAN single point (12 atoms, 72 k-points): 7 s on 4 vCPUs (Intel Xeon).", "Our DFT code, HSE06 single point with band energies (12 atoms, 90 k-points, bands at 1 k-point): 43 s on 16 vCPUs (Intel Xeon).", "Our DFT code, r²SCAN single point with band energies (12 atoms, 160 k-points, bands at 4 k-points): 13 s on 4 vCPUs (Intel Xeon).", "Our DFT code, r²SCAN DFPT Γ-point phonons, permittivity and Born charges with their ground state (12 atoms, 120 k-points, further k-points of its own for the field's response): 38 s on 16 vCPUs (AMD EPYC).", "Our DFT code, r²SCAN DFPT Γ-point phonons with their ground state (12 atoms, 480 k-points): 62 s on 16 vCPUs (AMD EPYC).", "pydefect, finite-size charge corrections, 21 runs: 2 to 3 s each on 4 vCPUs, summing to 43 s.", "Its runs, timed or not, include those on the perfect crystal, and the semilocal search for the defect's structures."]}}